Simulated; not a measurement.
{"formula": "Ag2Te4O11", "space_group": "P-1", "property": "relaxed structure and formation energy", "method": {"name": "r²SCAN", "program": "our DFT code", "known_error": "On oxides and halides in our tests, it missed measured formation enthalpies by 0.07 eV per atom and volumes by 1% on average. Its competing phases and elements may have used any of our builds. Put on one zero, their energies agreed within 0.13 meV per atom in nine of ten, but about one magnetic run in fifty ended in another state."}, "notes": ["A learned potential took the relaxation's first steps, and DFT finished it. No distortion of lower symmetry was looked for, except any that an order of spins or orbitals brings, so the crystal may be unstable against one.", "The values with spin–orbit coupling rest on a further run, with no atom moved. All the others leave it out. In our tests on six compounds, our DFT code and VASP differed by 0.01 eV per atom on average in the coupling's effect on the formation energy.", "The hull is built from a list of measured and predicted phases of these elements, in the same method. Most of those were relaxed by a learned potential and then loosely by DFT, which in a few left the potential's cell as it was.", "In our tests the cohesive energies of 22 transition metals missed by 0.4 eV per atom on average, and a compound carries its elements' errors in proportion.", "A label such as Ag1 counts that element's sites, in the structure's order.", "The formation energy is relative to fcc Ag, trigonal Te and O₂ molecules.", "Our list of phases has no other structure of this formula, so none was compared.", "r²SCAN puts Cu's and Ag's filled d levels too high, so such a compound's gap is typically 0.8 to 1.5 eV too narrow, and can close."], "structure": {"cell": {"a": 7.303, "b": 7.401, "c": 9.671, "alpha": 95.39, "beta": 93.33, "gamma": 119.51}, "sites": [["Ag", "2i", 0.0106, 0.3239, 0.1489], ["Ag", "2i", 0.2302, 0.2207, 0.4883], ["Te", "2i", -0.0041, 0.181, 0.8285], ["Te", "2i", 0.2247, 0.7145, 0.4985], ["Te", "2i", 0.4862, 0.6876, 0.8102], ["Te", "2i", 0.4892, 0.1921, 0.8135], ["O", "2i", 0.0592, 0.8013, 0.3625], ["O", "2i", 0.079, 0.4402, 0.3991], ["O", "2i", 0.2048, 0.1067, 0.7412], ["O", "2i", 0.2151, 0.5031, 0.8612], ["O", "2i", 0.2324, 0.1339, 0.235], ["O", "2i", 0.2297, 0.7325, 0.123], ["O", "2i", 0.3866, 0.8908, 0.7995], ["O", "2i", 0.3923, 0.1825, 0.9971], ["O", "2i", 0.3938, 0.5932, 0.6152], ["O", "2i", 0.4109, 0.5079, 0.1687], ["O", "2i", 0.4656, 0.8118, 0.3811]], "relaxed_in": "r²SCAN", "before_relaxation": {"source": "a calculated one from the Materials Project", "space_group": "P-1", "cell": {"a": 7.286, "b": 7.387, "c": 9.653, "alpha": 95.47, "beta": 93.74, "gamma": 119.43}, "sites": [["Ag", "2i", 0.0059, 0.322, 0.1476], ["Ag", "2i", 0.2287, 0.2189, 0.4877], ["Te", "2i", 0.0009, 0.1827, 0.8293], ["Te", "2i", 0.225, 0.7149, 0.499], ["Te", "2i", 0.4904, 0.6885, 0.8101], ["Te", "2i", 0.4921, 0.1925, 0.8136], ["O", "2i", 0.0611, 0.8042, 0.3621], ["O", "2i", 0.0772, 0.4399, 0.3986], ["O", "2i", 0.2069, 0.1068, 0.74], ["O", "2i", 0.2182, 0.5042, 0.8588], ["O", "2i", 0.2268, 0.1345, 0.2319], ["O", "2i", 0.2267, 0.7329, 0.1205], ["O", "2i", 0.3908, 0.8917, 0.798], ["O", "2i", 0.3921, 0.1817, 0.996], ["O", "2i", 0.3973, 0.5941, 0.6143], ["O", "2i", 0.4081, 0.5076, 0.1669], ["O", "2i", 0.4635, 0.8103, 0.3807]]}}, "values": {"formation_energy_eV_per_atom": -0.884, "energy_above_hull_meV_per_atom": 0, "cohesive_energy_eV_per_atom": 3.59, "band_gap_eV": 1.86, "gap_is_direct": false, "least_direct_gap_eV": 1.99, "density_g_per_cm3": 6.66, "volume_Å3_per_atom": 13.22, "magnetic_order": "none", "formation_energy_with_spin_orbit_eV_per_atom": -0.867, "band_gap_with_spin_orbit_eV": 1.82, "least_direct_gap_with_spin_orbit_eV": 1.93, "dimensions_of_bonding": 3, "is_polar": false, "nearest_neighbours_Å": {"Te–O": 1.89, "Ag–O": 2.43}, "neighbours": {"Ag1": "8 O at 2.43 to 3.11 Å and 1 Te at 3.16 Å [1 more O at 3.31 Å]", "Ag2": "8 O at 2.48 to 2.82 Å", "Te1": "5 O at 1.90 to 2.10 Å and 1 Ag at 3.16 Å", "Te2": "5 O at 1.89 to 2.28 Å", "Te3 and Te4": "6 O at 1.89 to 1.97 Å [TeO₆ octahedron, angles 83 to 97°]", "O1, O5 and O6": "2 Te at 1.89 to 2.10 Å (134 to 143° apart) and 2 Ag at 2.48 to 2.95 Å", "O2 and O9": "2 Te (1 at 1.89 to 1.91 and 1 at 2.17 to 2.28 Å) and 2 Ag at 2.43 to 2.70 Å", "O3, O4, O7, O10 and O11": "2 Te at 1.90 to 2.09 Å (128 to 142° apart) and 1 Ag at 2.53 to 2.65 Å", "O8": "2 Te at 1.94 and 1.95 Å (138° apart)"}, "shortest_distances_of_other_pairs_Å": {"Ag–Ag": 3.38}, "lowest_mixture_of_other_formulas": [{"formula": "AgTeO3", "space_group": "P2_1/c", "share_of_atoms": 0.588, "formation_energy_eV_per_atom": -0.803, "structure_is_from": "the Materials Project"}, {"formula": "Te2O5", "space_group": "P2_1", "share_of_atoms": 0.412, "formation_energy_eV_per_atom": -1.001, "structure_is_from": "the Materials Project"}], "energy_above_that_mixture_meV_per_atom": 0}, "notes_on_the_results": {"notes": ["Through its 8 O, Ag1 shares edges with 2 Ag and 6 Te, and corners with 1 Ag and 4 Te. Through its 8 O, Ag2 shares edges with 3 Ag and 7 Te, and corners with 1 Ag and 2 Te. Through its 5 O, Te1 shares edges with 4 Ag, and corners with 1 Ag and 5 Te (Te–O–Te 128 to 143°). Through its 5 O, Te2 shares edges with 3 Ag and 1 Te, and corners with 3 Ag and 3 Te (Te–O–Te 121 to 143°). Through their 6 O, Te3 and Te4 each share edges with 3 Ag, and corners with 1 Ag and 6 Te (Te–O–Te 121 to 142°).", "The relaxed crystal is itself among the listed phases, one from the Materials Project, and the Materials Project or the COD lists a sample in its space group.", "No moments survive from a start with parallel spins.", "The band gap is indirect, from a point near k = (0.17, −0.44, 0.33) to the zone-boundary point k = (0.5, 0, 0). The least direct gap lies at a point near k = (−0.5, 0.06, 0.04). Here k is in the reciprocal axes of the conventional cell."]}, "run_times": {"relaxation_and_ground_state": ["The learned potential PET-MAD, first guess at the structure, which DFT may not use (34 atoms): 13 s on 4 vCPUs (Intel Xeon).", "Our DFT code, r²SCAN single point, 3 runs (34 atoms): from 16 s (18 k-points) to 1.8 min (100 k-points) on 4 vCPUs, summing to 2.7 min.", "Our DFT code, r²SCAN relaxation (34 atoms, 24 k-points, 10 steps): 4 s on one H100 GPU.", "Our DFT code, r²SCAN single point with band energies, 2 runs (34 atoms, 24 k-points): 17 s (bands at 52 k-points) and 23 s (bands at 106 k-points) on 16 vCPUs (AMD EPYC).", "Our DFT code, r²SCAN single point with band energies (34 atoms, 24 k-points, bands at 30 k-points): 1.8 min on 4 vCPUs (Intel Xeon Platinum 8175M).", "Our DFT code, r²SCAN+SOC single point with band energies (34 atoms, 18 k-points, bands at 16 k-points): 30 s on 16 vCPUs (AMD EPYC).", "Together these used 37 vCPU-minutes and 4 s of an H100."]}}